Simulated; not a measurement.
{"formula": "SrCaGaGeN", "space_group": "P2_1/m", "property": "relaxed structure and formation energy", "method": {"name": "r²SCAN", "program": "dft", "known_error": "On compounds other than oxides and halides in our tests, it missed measured formation enthalpies by 0.06 eV per atom and volumes by 1.6% on average. Its competing phases and elements may have used any of our builds. Put on one zero, their energies agreed within 0.13 meV per atom in nine of ten, but about one magnetic run in fifty ended in another state."}, "notes": ["A learned potential took the relaxation's first steps, and DFT finished it. No distortion of lower symmetry was looked for, except any that an order of spins or orbitals brings, so the crystal may be unstable against one.", "The hull is built from a list of measured and predicted phases of these elements, in the same method. Most of those were relaxed by a learned potential and then loosely by DFT, which in a few left the potential's cell as it was.", "Our list of phases has no other structure of this formula, so none was compared."], "caution": "Some of these results are doubtful; see the notes after them.", "structure": {"cell": {"a": 6.769, "b": 3.995, "c": 8.494, "beta": 108.36}, "sites": [["Sr", "2e", 0.1914, 0.25, 0.3765], ["Ca", "2e", 0.1876, 0.25, 0.9669], ["Ga", "2e", 0.5345, 0.25, 0.7734], ["Ge", "2e", 0.6795, 0.25, 0.2882], ["N", "2e", 0.8276, 0.25, 0.8421]], "relaxed_in": "r²SCAN", "before_relaxation": {"source": "a calculated one from the Open Quantum Materials Database", "space_group": "P2_1/m", "cell": {"a": 6.792, "b": 4.011, "c": 8.444, "beta": 108.07}, "sites": [["Sr", "2e", 0.1886, 0.25, 0.3779], ["Ca", "2e", 0.1889, 0.25, 0.9666], ["Ga", "2e", 0.5371, 0.25, 0.7719], ["Ge", "2e", 0.6804, 0.25, 0.2894], ["N", "2e", 0.8312, 0.25, 0.8415]]}}, "values": {"formation_energy_eV_per_atom": -0.84, "energy_above_hull_meV_per_atom": 0, "cohesive_energy_eV_per_atom": 3.92, "band_gap_eV": 0.2, "gap_is_direct": false, "least_direct_gap_eV": 0.94, "density_g_per_cm3": 4.33, "volume_Å3_per_atom": 21.8, "magnetic_order": "none", "dimensions_of_bonding": 3, "is_polar": false, "nearest_neighbours_Å": {"Ga–N": 1.88, "Ca–N": 2.33, "Ga–Ge": 2.43, "Sr–N": 2.7}, "neighbours": {"Sr": "2 N at 2.70 Å (95° apart), 3 Ga (2 at 3.25 and 1 at 3.44 Å) and 3 Ge (1 at 3.31 and 2 at 3.36 Å) [1 more Ge at 3.61 Å]", "Ca": "3 N (1 at 2.33 and 2 at 2.60 Å), 3 Ga (2 at 3.13 and 1 at 3.26 Å) and 2 Ge at 3.27 Å [1 more Ge at 3.58 Å]", "Ga": "1 N at 1.88 Å, 2 Ge at 2.43 Å, 3 Ca (2 at 3.13 and 1 at 3.26 Å) and 3 Sr (2 at 3.25 and 1 at 3.44 Å)", "Ge": "2 Ga at 2.43 Å (111° apart), 2 Ca at 3.27 Å and 3 Sr (1 at 3.31 and 2 at 3.36 Å) [1 more Ca at 3.58 Å]", "N": "1 Ga at 1.88 Å, 3 Ca (1 at 2.33 and 2 at 2.60 Å) and 2 Sr at 2.70 Å [NGaCa₃Sr₂ octahedron, uneven bonds, angles 82 to 101°]"}, "shortest_distances_of_other_pairs_Å": {"Ca–Ca": 3.41, "Sr–Ca": 3.47, "Sr–Sr": 3.99, "Ga–Ga": 3.99, "Ge–Ge": 3.99}, "lowest_mixture_of_other_formulas": [{"formula": "Ca2GaGeN", "space_group": "P2_1/m", "share_of_atoms": 0.5, "formation_energy_eV_per_atom": -0.85, "structure_is_from": "Alexandria"}, {"formula": "Sr2GaGeN", "space_group": "P2_1/m", "share_of_atoms": 0.5, "formation_energy_eV_per_atom": -0.809, "structure_is_from": "the Materials Project"}], "energy_above_that_mixture_meV_per_atom": -10}, "notes_on_the_results": {"notes": ["With a gap as narrow as this crystal's, r²SCAN can put the wrong valley lowest, as it does in Ge.", "Through its 3 N, Ca shares edges with 2 Ca, and corners with 2 Ca (Ca–N–Ca 101°). That count leaves out Sr, Ga and Ge.", "The formation energy is relative to fcc Sr (ferromagnetic in r²SCAN, unlike the real metal; the moments lower that metal by about 8 meV per Sr atom), fcc Ca, α-Ga, diamond Ge and N₂ molecules.", "No moments survive from a start with parallel spins.", "The band gap is indirect, from Γ to a point near k = (0.39, 0.49, −0.38). The least direct gap lies at a point near k = (0.05, 0, 0.02). Here k is in the reciprocal axes of the conventional cell.", "In r²SCAN, a gap as narrow as this crystal's is often half the real one, or less."]}, "run_times": {"relaxation_and_ground_state": ["The learned potential PET-MAD, first guess at the structure, which DFT may not use (10 atoms): 9 s on 4 vCPUs (Intel Xeon).", "r²SCAN single point, 4 runs (10 atoms): from 7 s (48 k-points, light settings) to 15 s (168 k-points) on 4 vCPUs, summing to 48 s.", "r²SCAN relaxation (10 atoms, 96 k-points, 7 steps): 11 s on 16 vCPUs (AMD EPYC).", "r²SCAN single point with band energies (10 atoms, 96 k-points, bands at 191 k-points): 10 s on 16 vCPUs (AMD EPYC).", "r²SCAN single point with band energies, 3 runs (10 atoms, 96 k-points): from 13 s (bands at 25 k-points) to 15 s (bands at 35 k-points) on 4 vCPUs (AMD EPYC), summing to 42 s.", "Together these used 12 vCPU-minutes."]}}